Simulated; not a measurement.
{"formula": "HfVGe", "space_group": "I4/mmm", "property": "surface energy and work function", "of": {"face": "(1 0 1)", "terminations": ["half a plane of Hf, with V at 0.64 Å beneath it as cut", "half a plane of Hf, with Ge at 0.70 Å beneath it as cut"]}, "method": {"name": "r²SCAN on a slab", "program": "dft", "known_error": "In our r²SCAN tests on four faces of Fe and Ni, work functions were 0.25 to 1.0 eV too low, and Fe's mean surface energy matched measurement; other magnets' are untested."}, "notes": ["The slab was started in the crystal's magnetic order, and no other was tried at the face.", "The surface stress is rough: in our test on one face of a metal, it went from 0.8 to 1.9 N/m with the mesh and the thickness.", "The moments are sizes, for each element's outermost atoms, however deep those lie. Each is within a sphere whose radius is about 0.4 of its atom's shortest bond, so a change in that bond at the face changes the value by that alone.", "The cut leaves half of one plane on each side, and a face that ends in a whole plane can have very different values.", "The slab's two sides differ, so its energy and stress are their means, and any pair of numbers is in the order of the terminations.", "The slab is bare and stoichiometric. A learned potential (PET-OMat) chose its cut and starting positions, from which r²SCAN relaxed it, with its middle held. A reconstruction may have been missed, and no other thickness was tried.", "The values leave out spin–orbit coupling."], "caution": "The crystal's structure or ground state is in some doubt; see the notes after the results.", "values": {"mean_surface_energy_J_per_m2": 2.61, "work_function_eV": [3.72, 4.0], "mean_tensile_surface_stress_averaged_over_directions_N_per_m": 1.6, "outer_atoms_move_out_from_slab_middle_A": [{"Hf": -0.15}, {"Hf": -0.32}], "moment_within_spheres_of_topmost_atoms_μB": [{"V": 2.21}, {"V": 1.44}], "their_moment_within_spheres_in_the_crystal_μB": [{"V": 1.13}, {"V": 1.13}]}, "structure": {"cell": {"a": 3.724, "c": 14.387}, "sites": [["Hf", "4e", 0, 0, 0.1769], ["V", "4c", 0, 0.5, 0], ["Ge", "4e", 0, 0, 0.3709]], "relaxed_in": "r²SCAN", "starting_structure": "a calculated one from the Materials Project", "slab": {"atoms": 36, "thickness_A": 10.8, "surface_cell": {"a": 3.72, "b": 14.86, "gamma": 90.0}}}, "ground_state": {"method": "r²SCAN", "program": "dft", "energy_above_hull_meV_per_atom": 0, "magnetic_order": "antiferromagnetic"}, "notes_on_the_results": {"notes": ["The cut breaks 16.3 Hf–Ge (2.72 to 2.79 Å), 10.8 Hf–V (3.15 Å), 7.2 Hf–Hf (3.37 Å), 7.2 V–Ge (2.63 Å) and 7.2 V–V (2.63 Å) bonds per nm², for the two new faces together.", "Another cut of this face gives 2.62 J/m², as the mean of its two sides.", "Another cut of this face gives 2.61 J/m².", "The remaining notes are on the crystal's structure and ground state.", "Only some starts reach its moments, and DFT often gives such a metal moments that the real one lacks, so this one's may not be real."]}, "run_times": {"this_property": ["The learned potential PET-OMat, first guess at the structure, which DFT may not use (12 atoms): 14 s on 4 vCPUs (AMD EPYC).", "The learned potential PET-OMat, screening and relaxations of candidate slabs, 3 runs (at most 96 atoms): from 70 s (1 face) to 3.4 min (12 faces) on 16 vCPUs (AMD EPYC), summing to 5.8 min.", "r²SCAN relaxation in a fixed cell, 7 runs (spin-polarised, cell with vacuum): from 27 s (12 atoms, 100 k-points, 4 steps) to 9.0 min (48 atoms, 20 k-points, 6 steps) on 16 vCPUs (AMD EPYC), summing to 38 min.", "r²SCAN single point, 9 runs (spin-polarised): from 34 s (12 atoms, 1,125 k-points) to 6.4 min (48 atoms, 45 k-points, cell with vacuum) on 16 vCPUs (AMD EPYC), summing to 28 min.", "Together these used 19 vCPU-hours.", "These runs were for 6 cuts of its faces together."]}}